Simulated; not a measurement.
{"formula": "La2ZnPtO6", "space_group": "P2_1/c", "property": "point defect", "of": {"defect": "Zr on La's site"}, "method": {"name": "HSE06 supercell at one k-point, with the atoms held where r²SCAN left them after a search in PBEsol, and corrected for its size", "program": "VASP 6.6.1, with our DFT code for the band gap and the permittivities, and pydefect 0.10.1 for the correction", "known_error": "Twenty donors' levels were 0.13 eV from measured ones on average, but the eight deeper than 0.1 eV were 0.3 off and the worst 1.2."}, "notes": ["Charges from +1 to −1 were calculated, in a supercell of 80 atoms whose images lie 11.2 Å apart. There, at one mean-value k-point, away from Γ, VASP relaxed eleven defect structures with PBEsol, and then, with r²SCAN, the best at each charge that the defect held. A relaxation stops, often at its first step in the second functional, once it is predicted to gain under 4 meV more in the first or 8 meV in the second, and that gain is counted. One that runs out of steps may have up to 50 meV left. The size correction (after Kumagai and Oba) uses a static permittivity of 20 to 21 by axis.", "Where Zr has a partly filled d or f shell, its levels are less sure, since its structures and spins come from semilocal functionals, and a hybrid too can misplace such a shell.", "Only the nearest neighbours are listed, so longer bonds may be left out.", "The remaining notes are on the crystal's structure and ground state.", "The gap of an oxide of Zn, Cd, In or tetravalent Sn in r²SCAN is often half the real one."], "caution": "Some of these results are doubtful; see the notes after them.", "structure": {"cell": {"a": 5.591, "b": 5.7, "c": 9.703, "beta": 125.19}, "sites": [["La", "4e", 0.2607, 0.0494, 0.7495], ["Zn", "2a", 0, 0, 0], ["Pt", "2d", 0.5, 0, 0.5], ["O", "4e", 0.1648, 0.0213, 0.2525], ["O", "4e", 0.2553, 0.7037, 0.0464], ["O", "4e", 0.3462, 0.2106, 0.0475]], "relaxed_in": "r²SCAN", "starting_structure": "a calculated one from the Open Quantum Materials Database"}, "values": {"host_band_gap_eV": 3.35, "stable_charges": [1, 0, -1], "transition_levels": [{"charges": "+1/0", "above_valence_band_eV": 2.47, "below_conduction_band_eV": 0.88}, {"charges": "0/-1", "above_valence_band_eV": 2.47, "below_conduction_band_eV": 0.87}]}, "ground_state": {"method": "r²SCAN", "program": "our DFT code", "energy_above_hull_meV_per_atom": 0, "magnetic_order": "none"}, "notes_on_the_results": {"notes": ["VASP then ran HSE06 on three of the defect's structures and on the perfect cell, with the atoms held. Those are the states that were stable in r²SCAN or might become so, with any other spin that lay lowest in PBEsol but that neither of the two could hold, and the hybrid hasn't tested any other charge. The valence-band top is the perfect cell's highest level, moved by r²SCAN's step from its k-point to the true top, and the gap of 3.3 eV is HSE06's by our DFT code. These values leave out spin–orbit coupling, which narrows the ground state's gap by 0.10 eV.", "As the Fermi level rises through the gap, the defect's charge goes from +1 to 0, then −1. (+1/0) lies 2.47 eV above the valence-band top and 0.88 eV below the conduction-band bottom. (0/−1) lies 2.47 eV above the valence-band top and 0.87 eV below the conduction-band bottom.", "Counting from the valence-band top, the study from r²SCAN's energies, in the same gap, has (+1/0) at 2.54 eV; (0/−1) at 2.55 eV.", "At a charge of +1, it has 8 O at 2.14 to 2.90 Å, where La had 8 O at 2.40 to 2.80 Å. At a charge of 0, with one unpaired electron and 62% of the atoms' spin on one Pt, it has 7 O at 2.01 to 2.94 Å, where La had 8 O at 2.40 to 2.80 Å (of which 1 O is now 3.02 Å away). At a charge of −1, it has 6 O at 1.91 to 2.36 Å, where La had 8 O at 2.40 to 2.80 Å (of which 2 O are now 3.01 to 3.14 Å away), and lies 0.3 Å off the site, and one O atom has moved 0.9 Å towards the defect's site.", "The charge 0 is stable by only 0.01 eV, which is within this method's error, so it may not be stable at all. In such a compound of Pt, HSE06's gap may be too wide as well as too narrow, and the levels' depths err with it."]}, "run_times": {"this_property": ["Our DFT code, r²SCAN single point (20 atoms, 36 k-points): 14 s on 4 vCPUs (AMD EPYC).", "Our DFT code, HSE06 single point (20 atoms, 32 k-points): 90 s on 16 vCPUs (AMD EPYC).", "Our DFT code, r²SCAN single point with band energies (20 atoms, 72 k-points, bands at 4 k-points): 20 s on 4 vCPUs (AMD EPYC).", "Our DFT code, r²SCAN DFPT Γ-point phonons, permittivity and Born charges with their ground state (20 atoms, 75 k-points, further k-points of its own for the field's response): 84 s on 16 vCPUs (AMD EPYC).", "pydefect, finite-size charge corrections, 12 runs: 2 to 4 s each on 4 vCPUs, summing to 32 s.", "Its runs, timed or not, include those on the perfect crystal, and the semilocal search for the defect's structures."]}}